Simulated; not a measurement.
{"material": "Na(110) on B-ended VB₂(0001) (aluminium diboride structure)", "family": "metal films on borides", "design": {"metal": "Na(110)", "substrate": "VB2(0001):B"}, "interface": "Na(110) on B-ended VB₂(0001) (aluminium diboride structure)", "metal_structure": "bcc", "model": "A clean film on a clean face, at 0 K. It is strained to a common cell with at least six of its atoms to a layer, and never to a smaller one or a multiple of that, even where the two lattices match, so it usually meets the face at many different sites. The work of adhesion is the work to part them, or twice the metal's surface energy if that is less. The contact angle follows from it by the Young–Dupré equation.", "method": "r²SCAN+rVV10 with PAW at 450 eV, in the DFT code. The learned potential PET-MAD searched for the face's reconstruction and the film's placing, and DFT relaxed the lowest that it found, with the ceramic's lower half held and the film's outer layers rigid. There is no dipole correction. Each material's crystal and surface energy, and an insulator's band edges, were calculated once beforehand, and aren't among this design's timed runs.", "check_against_measurements": {"summary": "The work of adhesion was compared with published wetting, mostly read at second hand (Samsonov 1973, Passerone 2006 and 2007, and others). Nearly all is of liquid drops, whose works were divided by 0.78, the median ratio of the liquids' measured tensions to the calculated surface energies. On 18 pairs, changes were 1.21 J/m² off, against 1.36 for predicting none. All 18 were calculated to wet fully, though 13 were measured at over 90°, perhaps on oxidised faces. Each value is then twice the metal's surface energy, whatever the substrate. With one disputed pair, Cu on TiB₂, the method is no better than predicting no change. The height is unchecked. Those pairs are all on TiB₂, ZrB₂ and HfB₂, so the other borides are unchecked, as are films of Sb, Bi and compounds.", "properties": {"work of adhesion": {"bar": "missed, with an error in a change of 1.21 J/m² where at most 0.45 was allowed, and 55% of signs right where 80% were needed", "least_change_taken_as_resolved": "1.3 J/m²"}}}, "known_limit": "The work to part is the strained film's, while the metal's surface energy is the unstrained one. The contact angle, the cap on the work of adhesion and any interface energy therefore mix the two, and may be biased where the strain changes the film's area by over 5%, as it does in this cell. The size of that bias wasn't calculated.", "caution": "Some of these results are doubtful; see the notes after them.", "work_of_adhesion_J_per_m2": 0.53, "work_to_part_J_per_m2": 2.03, "work_to_part_before_sides_relax_J_per_m2": 2.21, "work_to_part_by_PET_MAD_J_per_m2": 1.62, "given_back_as_sides_relax_J_per_m2": {"film": 0.17, "ceramic": 0.01}, "contact_angle_degrees": 0, "metal_surface_energy_J_per_m2": 0.26, "ceramic_surface_energy_mean_of_both_faces_J_per_m2": 3.79, "first_layer_above_highest_ceramic_atom_angstrom": 2.14, "first_layer_to_nearest_ceramic_atom": {"Na–B": {"least_angstrom": 2.56, "mean_angstrom": 2.59, "film_atoms": 7, "film_atoms_near_the_least": 7, "near_means_within_angstrom": 0.35}, "Na–V": {"least_angstrom": 3.64, "mean_angstrom": 3.71, "film_atoms": 7, "film_atoms_near_the_least": 7, "near_means_within_angstrom": 0.35}}, "in_the_top_angstrom_of_a_cell_of_the_bare_face": "2 B", "area_angstrom2": 92.5, "film_principal_strains": [0.0523, 0.0024], "angle_as_laid_between_film_shortest_in_plane_bond_and_face_shortest_repeat_degrees": 23.4, "k_mesh": [4, 2, 1], "structure_relaxed_by_PET_MAD": {"cell_angstrom": [[5.967, 0.0, 0.0], [-2.983, 15.502, 0.0], [0.0, 0.0, 29.537]], "elements": ["B", "B", "B", "B", "B", "B", "B", "B", "B", "B", "B", "B", "B", "B", "B", "B", "B", "B", "B", "B", "B", "B", "B", "B", "V", "V", "V", "V", "V", "V", "V", "V", "V", "V", "V", "V", "B", "B", "B", "B", "B", "B", "B", "B", "B", "B", "B", "B", "B", "B", "B", "B", "B", "B", "B", "B", "B", "B", "B", "B", "V", "V", "V", "V", "V", "V", "V", "V", "V", "V", "V", "V", "B", "B", "B", "B", "B", "B", "B", "B", "B", "B", "B", "B", "B", "B", "B", "B", "B", "B", "B", "B", "B", "B", "B", "B", "V", "V", "V", "V", "V", "V", "V", "V", "V", "V", "V", "V", "Na", "Na", "Na", "Na", "Na", "Na", "Na", "Na", "Na", "Na", "Na", "Na", "Na", "Na", "Na", "Na", "Na", "Na", "Na", "Na", "Na", "Na", "Na", "Na", "Na", "Na", "Na", "Na"], "positions_angstrom": [[-1.502, 11.188, 12.909], [4.469, 6.028, 12.869], [0.0, 8.604, 12.892], [1.487, 11.185, 12.916], [-0.001, 3.453, 12.914], [1.493, 6.029, 12.91], [2.99, 8.608, 12.868], [2.975, 13.79, 12.929], [1.492, 0.875, 12.917], [2.99, 3.451, 12.854], [-0.006, 13.785, 12.913], [4.468, 0.873, 12.863], [-0.007, 12.051, 12.929], [0.0, 6.886, 12.914], [1.493, 9.463, 12.915], [2.979, 12.057, 12.91], [1.494, 4.309, 12.908], [2.99, 6.887, 12.855], [-1.498, 9.465, 12.862], [-1.495, 14.657, 12.916], [2.989, 1.73, 12.866], [4.47, 4.309, 12.869], [1.482, 14.653, 12.912], [0.0, 1.735, 12.892], [-1.497, 12.919, 11.379], [4.477, 7.749, 11.364], [0.0, 10.336, 11.371], [1.486, 12.92, 11.38], [0.004, 5.168, 11.36], [1.486, 7.749, 11.362], [2.979, 10.336, 11.373], [2.984, 15.502, 11.371], [1.486, 2.586, 11.362], [2.982, 5.169, 11.363], [-0.005, 15.502, 11.373], [4.477, 2.588, 11.364], [-1.494, 11.198, 9.87], [4.475, 6.029, 9.86], [-0.001, 8.614, 9.863], [1.49, 11.198, 9.869], [-0.0, 3.446, 9.862], [1.491, 6.03, 9.862], [2.982, 8.614, 9.864], [2.981, 13.78, 9.871], [1.491, 0.861, 9.867], [2.983, 3.445, 9.859], [-0.002, 13.78, 9.869], [4.474, 0.861, 9.864], [-0.002, 12.059, 9.871], [0.0, 6.89, 9.862], [1.491, 9.475, 9.867], [2.982, 12.058, 9.869], [1.492, 4.307, 9.862], [2.983, 6.891, 9.859], [-1.493, 9.475, 9.864], [-1.494, 14.64, 9.869], [2.983, 1.723, 9.864], [4.475, 4.307, 9.86], [1.49, 14.641, 9.87], [-0.001, 1.722, 9.863], [-1.492, 12.919, 8.37], [-1.492, 7.751, 8.37], [-0.0, 10.335, 8.37], [1.492, 12.919, 8.37], [-0.0, 5.167, 8.37], [1.492, 7.751, 8.37], [2.983, 10.335, 8.37], [0.0, 0.0, 8.37], [1.492, 2.584, 8.37], [2.983, 5.167, 8.37], [2.983, -0.0, 8.37], [4.475, 2.584, 8.37], [-1.493, 11.197, 6.822], [4.474, 6.029, 6.822], [-0.002, 8.613, 6.822], [1.49, 11.197, 6.822], [-0.002, 3.446, 6.822], [1.49, 6.029, 6.822], [2.982, 8.613, 6.822], [2.982, 13.78, 6.822], [1.49, 0.862, 6.822], [2.982, 3.446, 6.822], [-0.002, 13.78, 6.822], [4.474, 0.862, 6.822], [-0.001, 12.058, 6.821], [-0.001, 6.891, 6.821], [1.49, 9.474, 6.821], [2.982, 12.058, 6.821], [1.49, 4.307, 6.821], [2.982, 6.891, 6.821], [-1.493, 9.474, 6.821], [-1.493, 14.642, 6.821], [2.982, 1.723, 6.821], [4.474, 4.307, 6.821], [1.49, 14.642, 6.821], [-0.001, 1.723, 6.821], [-1.494, 12.919, 5.5], [4.473, 7.752, 5.5], [-0.002, 10.336, 5.5], [1.49, 12.919, 5.5], [-0.002, 5.168, 5.5], [1.49, 7.752, 5.5], [2.981, 10.336, 5.5], [5.965, 0.001, 5.5], [1.49, 2.584, 5.5], [2.981, 5.168, 5.5], [2.981, 0.001, 5.5], [4.473, 2.584, 5.5], [2.692, 15.812, 15.005], [4.897, 18.182, 14.989], [2.667, 20.676, 14.973], [4.887, 23.178, 14.988], [2.689, 25.541, 15.0], [4.488, 28.312, 14.958], [4.488, 13.042, 14.951], [2.386, 14.013, 18.289], [5.373, 16.044, 18.014], [2.348, 18.378, 18.097], [5.302, 20.686, 18.063], [2.342, 22.996, 18.1], [5.368, 25.335, 18.012], [2.38, 27.375, 18.288], [2.242, 16.265, 21.061], [5.225, 18.48, 21.061], [2.242, 20.695, 21.061], [5.225, 22.909, 21.061], [2.242, 25.124, 21.061], [5.225, 27.338, 21.061], [5.225, 14.051, 21.061], [2.242, 14.051, 24.037], [5.225, 16.265, 24.037], [2.242, 18.48, 24.037], [5.225, 20.695, 24.037], [2.242, 22.909, 24.037], [5.225, 25.124, 24.037], [2.242, 27.338, 24.037]]}, "structure_relaxed_by_DFT": {"cell_angstrom": [[5.967, 0.0, 0.0], [-2.983, 15.502, 0.0], [0.0, 0.0, 29.537]], "elements": ["B", "B", "B", "B", "B", "B", "B", "B", "B", "B", "B", "B", "B", "B", "B", "B", "B", "B", "B", "B", "B", "B", "B", "B", "V", "V", "V", "V", "V", "V", "V", "V", "V", "V", "V", "V", "B", "B", "B", "B", "B", "B", "B", "B", "B", "B", "B", "B", "B", "B", "B", "B", "B", "B", "B", "B", "B", "B", "B", "B", "V", "V", "V", "V", "V", "V", "V", "V", "V", "V", "V", "V", "B", "B", "B", "B", "B", "B", "B", "B", "B", "B", "B", "B", "B", "B", "B", "B", "B", "B", "B", "B", "B", "B", "B", "B", "V", "V", "V", "V", "V", "V", "V", "V", "V", "V", "V", "V", "Na", "Na", "Na", "Na", "Na", "Na", "Na", "Na", "Na", "Na", "Na", "Na", "Na", "Na", "Na", "Na", "Na", "Na", "Na", "Na", "Na", "Na", "Na", "Na", "Na", "Na", "Na", "Na"], "positions_angstrom": [[-1.498, 11.186, 12.894], [4.472, 6.027, 12.855], [0.001, 8.602, 12.878], [1.489, 11.182, 12.885], [0.0, 3.452, 12.894], [1.494, 6.028, 12.888], [2.988, 8.605, 12.863], [2.979, 13.787, 12.903], [1.493, 0.874, 12.903], [2.989, 3.45, 12.847], [-0.001, 13.784, 12.884], [4.472, 0.872, 12.851], [-0.005, 12.05, 12.904], [0.0, 6.883, 12.893], [1.493, 9.461, 12.903], [2.982, 12.054, 12.884], [1.494, 4.307, 12.888], [2.989, 6.885, 12.847], [-1.496, 9.463, 12.851], [-1.494, 14.655, 12.884], [2.988, 1.73, 12.864], [4.472, 4.308, 12.856], [1.486, 14.652, 12.893], [0.001, 1.734, 12.877], [-1.493, 12.922, 11.363], [4.478, 7.75, 11.352], [0.001, 10.333, 11.355], [1.49, 12.916, 11.362], [0.002, 5.168, 11.343], [1.49, 7.749, 11.345], [2.979, 10.337, 11.364], [2.984, 15.505, 11.355], [1.49, 2.586, 11.345], [2.981, 5.167, 11.351], [-0.004, 15.501, 11.364], [4.478, 2.585, 11.352], [-1.493, 11.197, 9.872], [4.475, 6.028, 9.863], [-0.0, 8.613, 9.866], [1.491, 11.197, 9.87], [0.0, 3.444, 9.865], [1.492, 6.029, 9.864], [2.983, 8.614, 9.867], [2.982, 13.779, 9.873], [1.492, 0.86, 9.869], [2.984, 3.444, 9.864], [-0.001, 13.779, 9.871], [4.474, 0.86, 9.867], [-0.001, 12.058, 9.873], [0.0, 6.89, 9.865], [1.492, 9.475, 9.87], [2.983, 12.058, 9.871], [1.492, 4.306, 9.864], [2.984, 6.891, 9.864], [-1.492, 9.475, 9.867], [-1.492, 14.64, 9.87], [2.983, 1.722, 9.867], [4.475, 4.306, 9.864], [1.491, 14.64, 9.872], [-0.0, 1.722, 9.866], [-1.492, 12.919, 8.37], [-1.492, 7.751, 8.37], [0.0, 10.335, 8.37], [1.492, 12.919, 8.37], [0.0, 5.167, 8.37], [1.492, 7.751, 8.37], [2.983, 10.335, 8.37], [0.0, 0.0, 8.37], [1.492, 2.584, 8.37], [2.983, 5.167, 8.37], [2.983, 0.0, 8.37], [4.475, 2.584, 8.37], [-1.493, 11.197, 6.822], [4.474, 6.029, 6.822], [-0.002, 8.613, 6.822], [1.49, 11.197, 6.822], [-0.002, 3.446, 6.822], [1.49, 6.029, 6.822], [2.982, 8.613, 6.822], [2.982, 13.78, 6.822], [1.49, 0.862, 6.822], [2.982, 3.446, 6.822], [-0.002, 13.78, 6.822], [4.474, 0.862, 6.822], [-0.001, 12.058, 6.821], [-0.001, 6.891, 6.821], [1.49, 9.474, 6.821], [2.982, 12.058, 6.821], [1.49, 4.307, 6.821], [2.982, 6.891, 6.821], [-1.493, 9.474, 6.821], [-1.493, 14.642, 6.821], [2.982, 1.723, 6.821], [4.474, 4.307, 6.821], [1.49, 14.642, 6.821], [-0.001, 1.723, 6.821], [-1.494, 12.919, 5.5], [4.473, 7.752, 5.5], [-0.002, 10.336, 5.5], [1.49, 12.919, 5.5], [-0.002, 5.168, 5.5], [1.49, 7.752, 5.5], [2.981, 10.336, 5.5], [5.965, 0.001, 5.5], [1.49, 2.584, 5.5], [2.981, 5.168, 5.5], [2.981, 0.001, 5.5], [4.473, 2.584, 5.5], [2.642, 15.855, 15.078], [4.927, 18.197, 15.053], [2.64, 20.674, 15.024], [4.927, 23.154, 15.053], [2.639, 25.492, 15.077], [4.508, 28.262, 14.998], [4.51, 13.085, 14.998], [2.373, 13.996, 18.282], [5.357, 16.071, 18.027], [2.346, 18.388, 18.103], [5.316, 20.686, 18.068], [2.346, 22.985, 18.104], [5.363, 25.304, 18.02], [2.38, 27.377, 18.288], [2.251, 16.264, 21.117], [5.234, 18.478, 21.117], [2.251, 20.693, 21.117], [5.234, 22.908, 21.117], [2.251, 25.122, 21.117], [5.234, 27.337, 21.117], [5.234, 14.049, 21.117], [2.251, 14.049, 24.093], [5.234, 16.264, 24.093], [2.251, 18.478, 24.093], [5.234, 20.693, 24.093], [2.251, 22.908, 24.093], [5.234, 25.122, 24.093], [2.251, 27.337, 24.093]]}, "work_of_adhesion_is_capped": "The calculated work to part is larger than the metal's own work of cohesion, so the work of adhesion is the latter. The work to part is the interface's, and a margin of under about 0.1 J/m² doesn't settle which would break first.", "notes_on_the_results": {"warnings": ["The first layer's atoms have moved sideways against one another by 0.7 Å in rms, so that layer has turned or rearranged under the rest of the film, and the results are for that structure. In PET-MAD this placing takes 1.62 J/m² to part, against a median of 1.62 for all 16."]}, "run_times": ["search of a film's placings with PET-MAD (136 atoms): 114 s on 16 vCPUs (AMD EPYC).", "r²SCAN+rVV10 relaxation of a slab, 5 runs (28 to 136 atoms): 35 to 257 s each on 16 vCPUs (AMD EPYC, Intel Xeon)."]}